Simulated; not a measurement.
{"formula": "Sr2TaMoO6", "space_group": "P2_1/c", "property": "Bader charges", "method": {"name": "r²SCAN+U (U = 2.7 eV on Mo), with Bader's analysis of the density", "program": "our DFT code", "known_error": "In our tests on over 100 crystals, our DFT code's and VASP's mean charges of an element differed by 0.01 e in the median, and by about 0.3 e at most, in perchlorates, where our DFT code's match a calculation with all the electrons."}, "notes": ["A Bader charge is not an oxidation state: in a salt it's usually smaller, and in an alloy it also counts how the atoms share the space.", "Our own script averages the atoms' charges, and gives any maximum of the density on a bond between two like atoms of a non-metal or metalloid to those atoms.", "The values leave out spin–orbit coupling.", "The remaining notes are on the crystal's structure and ground state.", "The gap in r²SCAN+U may be too narrow, but a U on Mo or W can also open a gap in a crystal that is really a metal.", "r²SCAN+U can choose the wrong magnetic order, or give one to a crystal that really has none."], "caution": "The crystal's structure or ground state is in some doubt; see the notes after the results.", "values": {"mean_charges_e": {"Sr": 1.63, "Ta": 2.97, "Mo": 1.99, "O": -1.37}, "mean_basin_volumes_Å3": {"Sr": 16.0, "Ta": 8.8, "Mo": 11.9, "O": 13.1}}, "structure": {"cell": {"a": 5.705, "b": 5.709, "c": 9.873, "beta": 125.22}, "sites": [["Sr", "4e", 0.2466, 0.0238, 0.7504], ["Ta", "2a", 0, 0, 0], ["Mo", "2d", 0.5, 0, 0.5], ["O", "4e", 0.1783, 0.2262, 0.4682], ["O", "4e", 0.2426, 0.7113, 0.4698], ["O", "4e", 0.3016, 0.0113, 0.2421]], "relaxed_in": "r²SCAN+U (U = 2.7 eV on Mo)", "starting_structure": "a calculated one from the Alexandria database"}, "ground_state": {"method": "r²SCAN+U", "program": "our DFT code", "energy_above_hull_meV_per_atom": 0, "magnetic_order": "antiferromagnetic"}, "notes_on_the_results": {"notes": ["The remaining notes are on the crystal's structure and ground state.", "The lowest calculated mixture of competing phases rests on the fitted energy of Mo, with which that metal's compounds are usually off by 0.1 eV for each of its atoms, and seldom by over 0.3. Alloys and other metal-rich compounds of Mo are left out in r²SCAN+U, and one of them might lower the mixture."]}, "run_times": {"this_property": ["Our DFT code, r²SCAN+U single point with Bader charges (20 atoms, 150 k-points, spin-polarised): 50 s on 16 vCPUs (AMD EPYC)."]}}